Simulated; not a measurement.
{"formula": "La5Ir2", "space_group": "C2/c", "property": "dilute substitutional solute", "of": {"solute": "Ga"}, "method": {"name": "r²SCAN supercell, relaxed in a fixed cell and corrected for its strain", "program": "dft", "known_error": "In pure non-magnetic metals, plain r²SCAN missed 22 measured heats of solution by 0.13 eV on average and up to 0.5, 32 changes of volume by 0.6 Å³ and up to 3.8, with transition metals' the worst, and 18 bindings with a vacancy by 0.07 eV and up to 0.2, and all three heats at saturation were 0.3 to 0.7 eV too high; no compound was checked; no magnet was checked in this functional."}, "notes": ["One atom of Ga took the place of one of Ir or La in a ferromagnetic supercell of 56 atoms that repeats every 10.1 Å, and the atoms were relaxed in the fixed cell. Each of four unlike sites was calculated.", "An element's sites are numbered in the order in which the structure lists them.", "The values leave out spin–orbit coupling."], "caution": "The crystal's structure or ground state is in some doubt; see the notes after the results.", "values": {"replaces": "Ir", "heat_of_solution_from_its_element_eV": -1.2, "chemical_potential_of_the_replaced_atom_for_that_heat_from_its_element_eV": -2.08, "heat_of_solution_at_saturation_eV": null, "change_of_volume_Å3_per_solute_atom": 6.8}, "structure": {"cell": {"a": 17.014, "b": 6.845, "c": 7.393, "beta": 94.97}, "sites": [["La", "4e", 0, 0.0736, 0.25], ["La", "8f", 0.0912, 0.3935, 0.9095], ["La", "8f", 0.2157, 0.064, 0.3294], ["Ir", "8f", 0.1126, 0.2097, 0.5812]], "relaxed_in": "r²SCAN", "starting_structure": "a calculated one from the Materials Project"}, "ground_state": {"method": "r²SCAN", "program": "dft", "energy_above_hull_meV_per_atom": 0, "magnetic_order": "ferromagnetic", "kind_of_order_is_decided_in_this_method": false}, "notes_on_the_results": {"notes": ["With the Ga on La2, a check fails. One Ir lies 9.5 Å away, about as far as the supercell reaches, yet its bond to one La, which is 6.2 Å from the defect, goes from 3.33 to 3.62 Å. So the distortion may be that of the defect and its copies together, and a lone one's may differ. So any figure below for the heat at saturation is only as calculated, and doesn't count as a value.", "Its heat of solution on Ir is −1.20 eV, counted from α-Ga (space group Cmce), so dissolving it gives off heat. That is for the growth of the host that favours the solute most, with a chemical potential, counted from the element at 0 K, of −2.08 eV for Ir, in equilibrium with solid La₃Ir from the Materials Project. The heat would be −0.14 eV on La2, −0.06 eV on La3 and 0.24 eV on La1, in the growth that favours each. So those differences needn't be site preferences. The Ga prefers the site of Ir to that of La2 by 1.10 eV where the host is grown poorest in Ir, and the site of Ir to that of La2 by 0.93 eV where it is poorest in La. At saturation the heat on Ir is 0.26 eV, with chemical potentials, counted from the elements at 0 K, of −1.45 eV for Ga and −2.08 eV for Ir, in equilibrium with solid La₃Ir from the Materials Project and solid La₅Ga₃ from the Materials Project. The higher the heat at saturation, the less dissolves.", "With the Ga on Ir, relaxing moves the nearest atoms: 7 La by up to 0.30 Å outwards. The Ga ends 0.13 Å off the site, and as nearest neighbours has 8 La at 3.04 to 3.52 Å. By the cell's stress and the host's bulk modulus, each atom of Ga would swell the crystal by 6.8 Å³, or 22% of a mean atom's volume. The Ga has next to no moment. It changes the crystal's net moment by −0.29 μB.", "On La3 the Ga would change the volume by −17.0 Å³, and has 3 Ir at 2.63 to 3.99 Å and 9 La at 3.38 to 3.88 Å. On La1 it would change the volume by −18.0 Å³, and has 4 Ir at 2.93 to 3.22 Å and 4 La at 3.38 to 3.44 Å.", "No site between the atoms was calculated. Each cell was relaxed again after the Ga had been pushed 0.3 Å off its place, so that no symmetry could hold it. That gained no more than 0.02 eV. A lower form may still have been missed. Zero-point motion and the entropy of vibrations are left out.", "The remaining notes are on the crystal's structure and ground state.", "The magnetic order is undecided, since the lowest states are too close to rank with confidence. DFT often gives a metal weak moments that the real one lacks, so this one's may not be real."]}, "run_times": {"this_property": ["Choice of a supercell: 2 s on 16 vCPUs (AMD EPYC).", "r²SCAN single point, 3 runs (14 atoms, 384 k-points, spin-polarised): 8.6 to 9.2 min each on 16 vCPUs (AMD EPYC), summing to 27 min.", "r²SCAN single point, 7 runs (56 atoms, 96 k-points, spin-polarised): 13 to 24 min each on 32 vCPUs (AMD EPYC), summing to 2.1 h.", "r²SCAN relaxation in a fixed cell, 12 runs (56 atoms, 12 k-points, spin-polarised): from 7.3 min (5 steps) to 28 min (13 steps) on 16 vCPUs (AMD EPYC), summing to 3.0 h.", "Together these used 123 vCPU-hours.", "Its runs, timed or not, include those on the perfect crystal, but not any shared ones behind its elements' energies and its competing phases."]}}